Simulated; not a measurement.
{"formula": "LiYMo3O8", "space_group": "P3m1", "property": "band gap and magnetic moments under pressure", "method": {"name": "r²SCAN+U (U = 2.7 eV on Mo), from cells of slightly less and more volume with the shape and atoms relaxed, at 0 K", "program": "our DFT code", "known_error": "In our tests of r²SCAN on nine mostly stiff crystals without moments, the gap's dE/d ln V was on average 1.0 eV from the measured one and its dE/dP 7 meV per GPa, though a soft crystal's error per GPa can be many times that, and those tests say nothing of a magnet's slopes."}, "notes": ["The remaining notes are on the crystal's structure and ground state.", "In r²SCAN+U, our DFT code puts Mo₂O₃, of which our lists have no measured sample, 0.2 eV per Mo below a mixture of Mo and MoO₂, with the metal at its fitted energy. VASP, whose U acts on other orbitals, puts it 0.1 eV above. So the energy of a reaction in which trivalent Mo changes its valence is unsure by a few tenths of an eV per Mo, which can bear on the energy above the hull.", "The gap in r²SCAN+U may be too narrow, but a U on Mo or W can also open a gap in a crystal that is really a metal.", "r²SCAN+U can choose the wrong magnetic order, or give one to a crystal that really has none."], "caution": "Some of these results are doubtful; see the notes after them.", "structure": {"cell": {"a": 6.094, "c": 4.976}, "sites": [["Li", "1a", 0, 0, 0], ["Y", "1b", "1/3", "2/3", 0.0587], ["Mo", "3d", 0.829, 0.171, 0.563], ["O", "1a", 0, 0, 0.3525], ["O", "1c", "2/3", "1/3", 0.7939], ["O", "3d", 0.1529, 0.8471, 0.7958], ["O", "3d", 0.5035, 0.4965, 0.3552]], "relaxed_in": "r²SCAN+U (U = 2.7 eV on Mo)", "starting_structure": "a calculated one from the Materials Project"}, "values": {"gap_slope_with_pressure_meV_per_GPa": null, "gap_slope_with_log_volume_eV": null, "least_direct_gap_slope_with_log_volume_eV": null, "log_moment_slope_with_log_volume": 0.87, "hydrostatic_bulk_modulus_GPa": 121}, "ground_state": {"method": "r²SCAN+U", "program": "our DFT code", "energy_above_hull_meV_per_atom": 83, "band_gap_eV": 1.33, "magnetic_order": "antiferromagnetic", "kind_of_order_is_decided_in_this_method": false}, "notes_on_the_results": {"notes": ["With 2% less and more volume (steps of 0.02 in ln V), and the shape and atoms relaxed, in the same magnetic order, the pressure changes by +2.42 and −2.44 GPa, which is a bulk modulus of 121 GPa. Each 1% of volume changes a by 0.36% and c by 0.28%.", "The r²SCAN+U gap changes by +19 meV when squeezed and by −3 meV when stretched. Those make no single slope. The squeezed side alone gives a dE/d ln V of −0.97 eV and the stretched side −0.13, and neither counts as a result.", "The least direct gap changes by +19 meV when squeezed and by −3 meV when stretched. Those make no single slope. The squeezed side alone gives a dE/d ln V of −0.97 eV and the stretched side −0.13, and neither counts as a result.", "The integral of the spin density's size, which is 0.44 μB per atom, changes by −2.04% when squeezed and by +1.45% when stretched, so d ln m/d ln V is 0.87.", "The remaining notes are on the crystal's structure and ground state.", "Started from a learned potential's guess instead, DFT relaxes the crystal into another form, with space group P3m1 and 11.54 Å³ per atom, which is 3 meV per atom lower.", "In its magnetic order, a distortion strains the crystal by up to 0.9% and shifts atoms by up to 0.06 Å, which is averaged out in the structure that is given.", "A U works against bonds between atoms of Mo or W, and favours moments in their place. In this crystal, atoms of Mo or W have moments, and their polyhedra share edges or faces. Not all such neighbours really bond. But if these do, their moments, their couplings and the gap may be false, and a form with shorter bonds may be more stable. An oxide may also seem much more stable than it is: of 36 with such moments, the U lowered the energy above the hull in 28, and by over 100 meV per atom in 11."]}, "run_times": {"this_property": ["Our DFT code, r²SCAN+U relaxation in a fixed cell, 11 runs (26 atoms, 120 k-points, spin-polarised): from 91 s (4 steps) to 3.0 min (7 steps) on 16 vCPUs (AMD EPYC), summing to 24 min.", "Our DFT code, r²SCAN+U single point with band energies, 3 runs (26 atoms, 120 k-points, spin-polarised): from 34 s (bands at 63 k-points) to 60 s (bands at 62 k-points) on 16 vCPUs (AMD EPYC), summing to 2.5 min.", "Together these used 7.0 vCPU-hours."]}}